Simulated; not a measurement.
{"formula": "CuMn2(AsO4)2", "space_group": "P-1", "property": "band gap", "method": {"name": "HSE06, without phonons or spin–orbit coupling", "program": "dft", "known_error": "In our tests on 44 magnetic insulators of 3d metals, HSE06 missed the measured gap, mostly an edge of absorption, by 0.7 eV on average, and was usually too wide."}, "notes": ["Whether the gap is direct is judged in the zone of the magnetic cell, which is twice as large as the crystal's primitive cell and folds its bands.", "Excitations within a partly filled d shell can absorb light far below this gap.", "The remaining notes are on the crystal's structure and ground state.", "r²SCAN+U can choose the wrong magnetic order, or give one to a crystal that really has none."], "structure": {"cell": {"a": 5.063, "b": 5.498, "c": 6.803, "alpha": 69.66, "beta": 86.63, "gamma": 69.14}, "sites": [["Cu", "1a", 0, 0, 0], ["Mn", "2i", 0.2723, 0.2435, 0.3099], ["As", "2i", 0.3705, 0.3478, 0.778], ["O", "2i", 0.1563, 0.6753, 0.6583], ["O", "2i", 0.2329, 0.2063, 0.0074], ["O", "2i", 0.3068, 0.6476, 0.1635], ["O", "2i", 0.4007, 0.152, 0.6279]], "relaxed_in": "r²SCAN+U (U = 1.7 eV on Mn)", "starting_structure": "a calculated one from the Open Quantum Materials Database"}, "values": {"band_gap_eV": 2.71, "gap_type": "indirect", "least_direct_gap_eV": 2.8, "sizes_of_the_largest_moments_within_atomic_spheres_μB": {"Mn": 4.16, "Cu": 0.74}}, "ground_state": {"method": "r²SCAN+U", "program": "dft", "energy_above_hull_meV_per_atom": 0, "band_gap_eV": 1.09, "magnetic_order": "antiferromagnetic"}, "run_times": {"this_property": ["HSE06 single point with band energies (26 atoms, 24 k-points, bands at 7 k-points, spin-polarised): 64 s on 16 vCPUs (AMD EPYC)."]}}